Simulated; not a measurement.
{"formula": "HfZr2Ni2AuZn3", "space_group": "Amm2", "property": "electric field gradients and quadrupole couplings", "method": {"name": "r²SCAN", "program": "our DFT code", "known_error": "These runs use's own PAW data, which differ from the ground state's."}, "notes": ["The gradients are for atoms at rest. Vzz is the tensor's principal value of largest size. A coupling is the size of eQVzz/h, for the isotope's tabulated quadrupole moment Q (Stone, IAEA, INDC(NDS)-0833, 2021). A site's number counts its element's sites in the structure's order.", "Spin–orbit coupling is left out, which can move the gradients at and beside Hf and Au. In our tests it moved some heavy elements' by next to nothing, and Bi's in Bi₂Se₃ by over half."], "caution": "Some of these results are doubtful; see the notes after them.", "structure": {"cell": {"a": 3.425, "b": 12.126, "c": 7.028}, "sites": [["Hf", "2a", 0, 0, 0], ["Zr", "4d", 0, 0.2048, 0.3867], ["Ni", "4e", 0.5, 0.1656, 0.0902], ["Au", "2a", 0, 0, 0.5921], ["Zn", "2b", 0.5, 0, 0.3121], ["Zn", "4e", 0.5, 0.1388, 0.7308]], "relaxed_in": "r²SCAN", "starting_structure": "a calculated one from the Open Quantum Materials Database"}, "values": {"sites": {"Hf": {"Vzz_1e21_V_per_m2": 8.49, "asymmetry": 0.05, "isotope": "177Hf", "quadrupole_coupling_size_MHz": 692, "highest_NQR_line_MHz": 148}, "Zr": {"Vzz_1e21_V_per_m2": 2.7, "asymmetry": 0.26, "isotope": "91Zr", "quadrupole_coupling_size_MHz": 11.5, "highest_NQR_line_MHz": 3.4}, "Ni": {"Vzz_1e21_V_per_m2": 6.82, "asymmetry": 0.03, "isotope": "61Ni", "quadrupole_coupling_size_MHz": 26.7, "highest_NQR_line_MHz": 13.4}, "Au": {"Vzz_1e21_V_per_m2": 16.9, "asymmetry": 0.1, "Vzz_axis": "along a", "isotope": "197Au", "quadrupole_coupling_size_MHz": 224, "highest_NQR_line_MHz": 112}, "Zn1": {"Vzz_1e21_V_per_m2": -2.87, "asymmetry": 0.95, "isotope": "67Zn", "quadrupole_coupling_size_MHz": 8.45, "highest_NQR_line_MHz": 2.25}, "Zn2": {"Vzz_1e21_V_per_m2": -2.92, "asymmetry": 0.8, "isotope": "67Zn", "quadrupole_coupling_size_MHz": 8.61, "highest_NQR_line_MHz": 2.35}}}, "ground_state": {"method": "r²SCAN", "program": "our DFT code", "energy_above_hull_meV_per_atom": 5, "magnetic_order": "none"}, "notes_on_the_results": {"notes": ["By Löwdin's projections in our DFT code, Au's d orbitals hold 9.63 electrons, and dxy + dx²−y² − (dxz + dyz)/2 − dz² is −0.07, with z along the axis of Vzz. These counts move charge from anions to cations, so they compare only between sites with like neighbours, and to about 0.03 electron. A positive imbalance makes Vzz more positive, but uneven p orbitals, which aren't counted, often outweigh it.", "The gradient at Au is less sure than the known error says. Those of linear gold(I) were 11 to 38% too small, and those of square-planar gold(III) up to 1.9 mm/s off, most of all where the measured one is near zero.", "The gradient at Ni is less sure than the known error says. In our repeats of gradients over 0.3 × 10²¹ V/m² that passed our other checks, our DFT code's and VASP's sizes differed by over a quarter at 17 of 48 sites of Ni, against 4% of the sites of most other elements.", "At Hf, Zr, Ni, Zn1 and Zn2, a coarser mesh of k-points may change the gradient by up to a quarter, or by 0.04 × 10²¹ V/m² where it is small.", "Where the asymmetry is near 1, Vzz's sign and axis say little."]}, "run_times": {"this_property": ["Our DFT code, r²SCAN single point with electric field gradients (9 atoms, 2,880 k-points): 3.9 min on 4 vCPUs (Intel Xeon).", "Our DFT code, r²SCAN single point with electric field gradients on a coarser k-mesh as a check (9 atoms, 1,344 k-points): 78 s on 4 vCPUs (Intel Xeon).", "Our DFT code, r²SCAN single point (9 atoms, 600 k-points): 62 s on 4 vCPUs (AMD EPYC).", "Together these used 25 vCPU-minutes."]}}